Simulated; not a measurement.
{"formula": "SrZnP", "space_group": "Pnma", "property": "orbital make-up of the electronic states", "method": {"name": "r²SCAN, with Löwdin's projections of the states", "program": "our DFT code", "known_error": "In our tests on 61 crystals, our DFT code and VASP agreed within 0.05 eV on a centre and 1 point on a share nine times in ten, but another choice of orbitals often changes a share by 10 to 60% of itself, and typically moves a centre by 0.1 eV, or by 0.3 for an early metal's d and 0.7 for a metal's p."}, "notes": ["Our DFT code projects the states on free atoms' orbitals, made orthogonal by Löwdin's method, and our own script averages over energy, so counts and shares are approximate.", "A shell's centre is the mean energy of the middle 80% of its filled states, over all its element's atoms, and its marks are the means around their 10% and 90% points. Its count includes its share of the bonds, so a formally empty shell has one too.", "In our tests against measurement (in arXiv:1505.05245 and arXiv:2007.11150), r²SCAN put the d states of Zn and Cd 1.6 to 3.2 eV too high.", "Energies are from the Fermi level, and states are counted down to −17 eV. A shell may have gaps between its marks, so its centre is a mean and needn't be a level. Weight in a distant band can pull a mark far out, and the centre too.", "Densities of states are of both spins, and are converged to about 5%, except beside narrow peaks and in dips. Those at the Fermi level are averaged over about 0.1 eV, so beside a steep edge they take in its tail.", "The rest of the states lies in shells that aren't named, such as most elements' outer s, or in no orbital, as between the atoms. Most metals' empty p shells aren't projected on, so their neighbours' counts and shares take in part of that weight.", "The empty d shell of Sr is projected on for the shares, and not for the counts.", "The d shell of Sr is wide enough to take in part of the neighbours' states, so its weight at the Fermi level can be too high."], "structure": {"cell": {"a": 7.298, "b": 4.432, "c": 9.056}, "sites": [["Sr", "4c", 0.1364, 0.25, 0.149], ["Zn", "4c", 0.48, 0.25, 0.9044], ["P", "4c", 0.1611, 0.25, 0.8173]], "relaxed_in": "r²SCAN", "starting_structure": "a calculated one from the Alexandria database"}, "values": {"filled_shells": {"Zn 3d": {"electrons_per_atom": 10.0, "centre_eV": -6.97, "lower_mark_eV": -7.2, "upper_mark_eV": -6.7}, "P 3p": {"electrons_per_atom": 4.8, "centre_eV": -1.8, "lower_mark_eV": -4.2, "upper_mark_eV": -0.6}}, "states_at_the_fermi_level_per_eV_per_atom": 0.38, "mean_states_per_eV_per_atom_in_ranges_from_the_fermi_level": {"−1.5 to 0 eV": 0.7, "−0.3 to 0 eV": 0.46, "0 to 0.3 eV": 0.28, "0 to 1.5 eV": 0.15}, "shares_at_the_fermi_level_percent": {"P 3p": 49, "Sr 4d": 23, "Zn 3d": 1, "the rest": 27}, "states_at_the_fermi_level_per_eV_per_atom_of_its_element": {"Sr 4d": 0.26, "Zn 3d": 0.015, "P 3p": 0.56}}, "ground_state": {"method": "r²SCAN", "program": "our DFT code", "energy_above_hull_meV_per_atom": 124, "magnetic_order": "none"}, "notes_on_the_results": {"notes": ["Within 1.5 eV of the Fermi level the density of states, per eV and atom and averaged over about 0.1 eV, is highest (1.58) at −1.30 eV. It stays above half of that from −1.53 to −1.02 eV, which reaches beyond those 1.5 eV. Within 1.5 eV of the Fermi level it is lowest (0.084) at −0.75 eV."]}, "run_times": {"this_property": ["Our DFT code, r²SCAN single point with density of states, 2 runs (12 atoms, 160 k-points, 1,080-point k-mesh for the density of states): 23 s each on 16 vCPUs (AMD EPYC).", "Of these, the runs added for the analysis of the shells (methods run: r²SCAN) used 6.1 vCPU-minutes.", "Of these, the runs added for the analysis of the Fermi level (methods run: r²SCAN) used 6.1 vCPU-minutes.", "A calculation may also rest on runs that weren't added for it."]}}